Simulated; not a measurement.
{"step": "CH3CC* → CH2CC* + H*", "face": "Ti₅Si₃(0001)", "about": "Part of a network of reactions for the thermal atomic layer deposition of Ti5Si3 on itself. The slab was cut from the crystal at rev-vdW-DF2's lattice (a = 7.444, c = 5.105 Å), and is 7.7 Å thick, with its lowest 53% of atoms held and Si and Ti outermost. In rev-vdW-DF2 it had the lowest surface energy of 13 endings of 3 low-index faces that aren't polar, each in its smallest cell, at chemical potentials midway between those of the film's equilibria with its two neighbouring solids. It's a magnet in rev-vdW-DF2, with up to 0.3 μB on an atom, and the learned potentials that proposed its structures take no spin. In rev-vdW-DF2's tests of this slab with Cl, CO and an adatom, a finer k-mesh than the energies' moved an energy of adsorption by up to 0.005 eV (0.2%), and more held layers by 0.08 eV (3.8%), where the percentages are of those energies' mean size. The moments lie in the slab's held underside, and the calculated crystal has none. They vary by a few μB a cell with the method and the k-mesh, at little cost in energy. r²SCAN+rVV10 would make the clean slab a stronger magnet, and 10 meV an atom lower than without spin, but that state isn't used.", "method": "Plane-wave PAW DFT in our DFT code. rev-vdW-DF2 made the structures and vibrations, from starts that learned potentials proposed, and r²SCAN+rVV10, optB88-vdW and RPBE are single points on those structures. optB88-vdW is close kin to rev-vdW-DF2, so their agreement shows little, and RPBE has no dispersion, so it binds large fragments too weakly. A star marks what is adsorbed. Each fragment is alone in its cell on a clean face, where a film that grows is crowded and rough. Energies are electronic, with no zero-point energy unless they say so. The slab is Ti54Si36, with its lowest 48 atoms held, in a cell of 1.44 nm² by 25 Å, with a dipole correction. Its k-mesh is 2×2 shifted for structures and 3×3 shifted for energies, which are extrapolated from a Gaussian smearing of 0.2 eV. Each energy had a search for lower electronic states. rev-vdW-DF2's also tested for a magnet, and the other methods have spin only where it found one. Wavenumbers are with the slab held still, so by the reduced mass the stretch of a bond to one of its atoms is too low, by up to about half where that atom is much the lighter. Reactants and products are each at their lowest found, and apart, from runs that aren't among those timed here. Atoms count as bonded within 1.22 times the sum of their covalent radii plus 0.1 Å, and hollows of different stacking aren't told apart.", "search": "The learned potential PET-MAD began 18 scans and 40 guesses with the bonds half made, and refined the lowest, which it also tried at 24 other places. Another learned potential climbed from 32 copies of the lowest tops. DFT tried 2 of the lowest paths, and a lower one may exist. Moves between sites and conformers are taken to be faster than the step. One calculator jumped between all these structures, which is the likely cause of any warning on its trajectory's energy.", "known_errors": ["Against 15 barriers of small molecules on Ru, Rh, Ir and NiAl, derived from measurements (three are those of functionals that match molecular beams, one of them RPBE), the mean absolute error was 0.41 eV (46% of the mean size) in rev-vdW-DF2, 0.50 (55%) in r²SCAN+rVV10, 0.35 (39%) in optB88-vdW and 0.16 (18%) in RPBE. On average rev-vdW-DF2 put the 7 from the gas 0.56 eV (77%) too low, the 5 splittings on the surface 0.29 eV (31%) too low and the 3 recombinations 0.28 eV (22%) too high. In rev-vdW-DF2, 29 differences between them of over 0.2 eV (0.87 on average) were 58% off, and 86% had the right sign. So rev-vdW-DF2 missed our pass mark (0.2 eV and 25%, with differences under 50% off and 85% right in sign). RPBE met it. Trends between faces are barely tested. No measured case had a halogen, a precursor or a large ligand, or was on Mo or a silicide.", "A random 162 steps were searched again on PET-MAD alone, about three times as hard and from another seed. In rev-vdW-DF2 its top was over 0.1 eV lower (about 14% of a typical barrier) in 24, and that much higher in 11. Only 10 of the lower ones were converged saddles that lead to the products, and those were at most 0.5 eV lower.", "As a test of the program alone, VASP made r²SCAN+rVV10 single points on the same structures for 1099 steps of smaller fragments without spin. Its barriers differed from our DFT code's by a mean 0.004 eV (0.6% of their mean size), and by at most 0.03."], "outcome": "The top is a saddle that was converged on DFT's forces, with a negative curvature along its mode. DFT relaxations from its two sides gave the structures before and after it. Those could stop at 0.05 eV/Å, so either may be a shelf and no true minimum.", "top_above_the_reactants_eV": {"rev-vdW-DF2": 1.43, "r²SCAN+rVV10": 1.51, "optB88-vdW": 1.48, "RPBE": 1.62, "range": "0.19 eV, 13% of their mean size (0.08 eV without RPBE)"}, "reaction_energy_eV": {"rev-vdW-DF2": -0.21, "r²SCAN+rVV10": -0.23, "optB88-vdW": -0.19, "RPBE": 0.03, "range": "0.26 eV, 158% of their mean size (0.04 eV without RPBE)", "signs": "too near zero to tell"}, "rates": {"about": "By transition-state theory, at kT/h over the highest in free energy of the top and the two sides, with no tunnelling, diffusion or count of equivalent paths. Where two fragments meet, a constant is per site, and is to be multiplied by both coverages. The adsorbate's atoms vibrate harmonically on a rigid slab, with imaginary modes and those under 50 cm⁻¹ raised to that, which understates the entropy of what is loosely bound.", "°C": [200, 300, 400], "forward": {"rev-vdW-DF2_zero_point_change_to_the_top_eV": -0.19, "rev-vdW-DF2_prefactor_over_the_top_at_300_°C_per_s": "1.4e+12", "log10_rate_constant_per_s": {"rev-vdW-DF2": [-1.2, 1.2, 2.9], "r²SCAN+rVV10": [-2.0, 0.5, 2.3], "optB88-vdW": [-1.7, 0.8, 2.5], "RPBE": [-3.2, -0.5, 1.5], "range": [2.0, 1.7, 1.4], "range_without_RPBE": [0.8, 0.7, 0.6]}}, "backward": {"rev-vdW-DF2_zero_point_change_to_the_top_eV": -0.07, "rev-vdW-DF2_prefactor_over_the_top_at_300_°C_per_s": "8.4e+12", "log10_rate_constant_per_s": {"rev-vdW-DF2": [-3.9, -0.9, 1.2], "r²SCAN+rVV10": [-5.0, -1.8, 0.4], "optB88-vdW": [-4.2, -1.1, 1.0], "RPBE": [-3.4, -0.5, 1.5], "range": [1.6, 1.3, 1.1], "range_without_RPBE": [1.1, 0.9, 0.8]}}}, "in_rev-vdW-DF2": {"apart": {"CH3CC*": "C to 3 Ti; C to 1 Si and 2 Ti", "CH2CC*": "C to 3 Ti; C to 1 Si and 2 Ti; C to 1 Ti", "H*": "H to 3 Ti"}, "along_the_path": {"before": {"eV_against_the_top_on_the_structures_mesh": -1.28, "parting_C3–H4_Å": 1.13, "bonded": "C to 1 Si and 2 Ti; C to 3 Ti; C to 1 Ti"}, "top": {"eV_against_the_top_on_the_structures_mesh": 0.0, "parting_C3–H4_Å": 1.79, "bonded": "C to 1 Si and 2 Ti; C to 3 Ti; C to 1 Ti; H to 1 Si and 1 Ti"}, "after": {"eV_against_the_top_on_the_structures_mesh": -0.31, "parting_C3–H4_Å": 2.68, "bonded": "C to 1 Si and 2 Ti; C to 3 Ti; C to 1 Ti; H to 1 Si and 2 Ti"}}, "at_the_top": {"bonds_to_the_slab_Å": {"C1–Si(s)": [1.83], "C1–Ti(s)": [2.09, 2.1], "C2–Ti(s)": [2.17, 2.24, 2.4], "C3–Ti(s)": [2.27], "H4–Si(s)": [1.81], "H4–Ti(s)": [1.83]}, "own_bonds_Å": {"C1–C2": 1.37, "C2–C3": 1.44, "C3–H5": 1.09, "C3–H6": 1.1}, "bader_charge_e": -2.27, "bader_charges_e": {"C1": -1.27, "C2": -0.59, "C3": -0.18, "H4": -0.3, "H5": 0.04, "H6": 0.04}, "work_function_eV": {"clean": 4.54, "with_it": 4.5}, "d_band_centre_of_the_bonded_atoms_when_clean_eV": 0.95, "moment_of_the_cell_μB": {"clean": 2.07, "with_it": 2.07}, "largest_move_of_a_slab_atom_Å": 0.19, "wavenumbers_cm-1": "740i 202 252 301 342 388 464 534 623 644 902 952 993 1383 1428 1452 2971 3048", "structure_Å": "C1 0.00 0.00 1.06; C2 -1.13 0.77 1.20; C3 -2.21 1.09 2.09; H4 -3.62 0.53 1.13; H5 -2.56 0.31 2.78; H6 -2.24 2.10 2.52; Ti(s) -1.19 -1.19 -0.18; Ti(s) 0.41 1.66 -0.17; Si(s) 1.36 -0.75 0.08; Ti(s) -2.69 1.53 -0.09; Si(s) -3.74 -0.79 -0.10"}}, "doubts": ["Some of these results are doubtful; see the notes after them."], "notes_on_the_results": {"doubts": ["CH3CC* has no spin in r²SCAN+rVV10, which would make the slab a stronger magnet. Its energy includes rev-vdW-DF2's change with spin less the clean slab's, of -0.01 eV.", "CH3CC* had the program's warning on its electronic state: unconfirmed state.", "CH2CC* has no spin in r²SCAN+rVV10, which would make the slab a stronger magnet. Its energy includes rev-vdW-DF2's change with spin less the clean slab's, of 0.00 eV.", "CH2CC* had the program's warning on its electronic state: unconfirmed state.", "H* has no spin in r²SCAN+rVV10, which would make the slab a stronger magnet. Its energy includes rev-vdW-DF2's change with spin less the clean slab's, of -0.03 eV.", "H* had the program's warning on its electronic state: changed order, unconfirmed state.", "The top has no spin in r²SCAN+rVV10, which would make the slab a stronger magnet. Its energy includes rev-vdW-DF2's change with spin less the clean slab's, of -0.01 eV.", "The top had the program's warning on its electronic state: unconfirmed state."]}, "run_times": ["a search for a fragment's poses with the learned potential PET-MAD (96 atoms): 766 s on 16 vCPUs (AMD EPYC).", "a search for a step's saddles with the learned potential PET-MAD (96 atoms): 2,443 s on 16 vCPUs (Intel Xeon).", "rev-vdW-DF2 search for a saddle and its ends in our DFT code, with the learned potential PET-MAD choosing the steps (96 atoms): 2,257 s on 16 vCPUs (AMD EPYC).", "rev-vdW-DF2 relaxation of a slab in our DFT code (90 atoms): 360 s on 16 vCPUs (AMD EPYC).", "rev-vdW-DF2 single point on a slab in our DFT code, with a search for lower electronic states, 5 runs (90 to 96 atoms): 38 to 9,352 s each on 16 vCPUs (AMD EPYC, Intel Xeon).", "r²SCAN+rVV10 single point on a slab in our DFT code, with a search for lower electronic states, 2 runs (90 to 96 atoms): 226 to 334 s each on 16 vCPUs (AMD EPYC, Intel Xeon).", "optB88-vdW single point on a slab in our DFT code, with a search for lower electronic states, 2 runs (90 to 96 atoms): 889 to 3,056 s each on 16 vCPUs (AMD EPYC, Intel Xeon).", "RPBE single point on a slab in our DFT code, with a search for lower electronic states, 2 runs (90 to 96 atoms): 1,156 to 1,175 s each on 16 vCPUs (AMD EPYC).", "searches for saddles and their ends with a learned potential, and not DFT (96 atoms): 22 s on one shared H100.", "rev-vdW-DF2 force constants of an adsorbate by finite differences in our DFT code (96 atoms): 1,372 s on 16 vCPUs (AMD EPYC)."]}